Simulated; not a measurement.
{"formula": "CuGaZrS3", "space_group": "Cmcm", "property": "refractive index and optical absorption", "method": {"name": "r²SCAN by independent particles, moved to HSE06's gap, without excitons, local fields, phonons or spin–orbit coupling", "program": "dft", "known_error": "In our tests on 54 crystals with direct gaps over 1.2 eV, it missed the refractive index measured below the gap by 3% on average, while Abbe numbers were about a quarter too high, and absorption near the edge was often only half the measured."}, "notes": ["The onsets share the error of HSE06's gap. In our tests on nine compounds of Cu with an early transition metal, HSE06 was usually too wide, by 0.3 eV on average, and in two such oxides of Ag it was within 0.25.", "The remaining notes are on the crystal's structure and ground state.", "r²SCAN puts Cu's and Ag's filled d levels too high, so such a compound's gap is typically 0.6 to 1.1 eV too narrow, and can close."], "caution": "Some of these results are doubtful; see the notes after them.", "structure": {"cell": {"a": 3.7, "b": 13.214, "c": 9.759}, "sites": [["Cu", "4c", 0, 0.4624, 0.25], ["Ga", "4c", 0, 0.7372, 0.25], ["Zr", "4a", 0, 0, 0], ["S", "4c", 0, 0.0709, 0.25], ["S", "8f", 0, 0.3694, 0.0548]], "relaxed_in": "r²SCAN", "starting_structure": "a calculated one from the Alexandria database"}, "values": {"refractive_index_at_long_wavelengths": 3.21, "electronic_permittivity": 10.3, "refractive_index_at_589_nm": 3.65, "refractive_index_at_589_nm_by_polarisation": {"along a": 3.75, "along b": 3.34, "along c": 3.84}, "birefringence_at_long_wavelengths": 0.174, "birefringence_at_589_nm": 0.501, "abbe_number": null, "onset_of_direct_absorption_at_1_per_μm_eV": 1.51, "onset_above_band_gap_eV": 0.27, "onset_of_direct_absorption_at_10_per_μm_eV": 2.43, "direct_absorption_at_589_nm_per_μm": 6.4, "efficiency_of_an_ideal_solar_cell_0.5_μm_thick_by_direct_absorption_percent": 26.9}, "ground_state": {"method": "r²SCAN", "program": "dft", "energy_above_hull_meV_per_atom": 135, "magnetic_order": "none"}, "notes_on_the_results": {"notes": ["Every transition is moved up by 0.46 eV, which makes the least direct gap 1.28 eV, as in HSE06. The band gap in HSE06 is 1.24 eV, and without phonons nothing is absorbed between the two.", "The transition across r²SCAN's least direct gap, at Γ, is weak: its Kane energy 2|p|²/m is 0.34 eV, as a mean over polarisations (0.00 along a, 0.00 along b and 1.0 along c). The first transition at that point whose mean Kane energy is 1 eV or more lies 1.08 eV higher.", "Some polarisation reaches 1 per μm at 1.33 eV, and at 1.63 eV all of them do, a spread of 0.30 eV. By axis, it is first reached at 1.63 eV along a, 1.52 eV along b and 1.33 eV along c.", "Up to 8 eV, the mean ε₂, smoothed by 0.1 eV, has peaks of 17 at 3.2 eV and 11 at 4.5 eV.", "Light of 589 nm lies above the direct gap, so the index there is the real part of a complex one, which we haven't tested and which can change fast with the wavelength. The mean index rises by 0.7203 from 656 to 486 nm, for an Abbe number of 3.7, which doesn't count, since the crystal absorbs at or near those wavelengths.", "Sunlight (AM1.5G) offers 38.1 mA/cm² above the band gap of 1.24 eV, of which a film 500 nm thick on a mirror, with no reflection at its front, absorbs 31.2. With only the radiative loss of a perfect absorber with that gap, a film's efficiency would be 26.9%."]}, "run_times": {"this_property": ["HSE06 single point with band energies (12 atoms, 80 k-points, bands at 3 k-points): 29 s on 16 vCPUs (AMD EPYC).", "HSE06 single point (12 atoms, 80 k-points): 22 s on 16 vCPUs (AMD EPYC).", "r²SCAN single point with independent-particle optics (12 atoms, 144 k-points, 119 bands, k·p interpolation between the k-points): 77 s on 4 vCPUs (AMD EPYC).", "r²SCAN single point with independent-particle optics (12 atoms, 144 k-points, 1 k-point for the optics, 28 empty bands): 21 s on 4 vCPUs (AMD EPYC).", "Together these used 20 vCPU-minutes."]}}